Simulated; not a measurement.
{"formula": "C5HBrClN3S", "space_group": "P2_1/c", "property": "electric field gradients and quadrupole couplings", "method": {"name": "r²SCAN+rVV10", "program": "dft", "known_error": "In our tests on 74 crystals, 83 quadrupole couplings of various elements lay typically 10% from the measured ones, and within 25% four times in five, though small ones can be far off."}, "notes": ["The gradients are for atoms at rest. Vzz is the tensor's principal value of largest size. A coupling is the size of eQVzz/h, for the isotope's tabulated quadrupole moment Q (Stone, IAEA, INDC(NDS)-0833, 2021). A site's number counts its element's sites in the structure's order.", "Our tests had no ²H, and no ¹⁴N in a molecule. Where water or a CH₃, NH₃ or NH₄ group turns, a measured coupling is an average, and can be far smaller.", "The remaining notes are on the crystal's structure and ground state.", "In a crystal of molecules, the gap in r²SCAN+rVV10 was typically 35 to 45% narrower than by G₀W₀ in our tests."], "caution": "Some of these results are doubtful; see the notes after them.", "values": {"sites": {"C1": {"Vzz_1e21_V_per_m2": -2.77, "asymmetry": 0.72}, "C2": {"Vzz_1e21_V_per_m2": -2.74, "asymmetry": 0.71}, "C3": {"Vzz_1e21_V_per_m2": -2.41, "asymmetry": 0.46}, "C4": {"Vzz_1e21_V_per_m2": 1.92, "asymmetry": 0.97}, "C5": {"Vzz_1e21_V_per_m2": -1.63, "asymmetry": 0.75}, "H": {"Vzz_1e21_V_per_m2": 2.75, "asymmetry": 0.07, "isotope": "2H", "quadrupole_coupling_size_MHz": 0.19, "highest_NQR_line_MHz": 0.146}, "N1": {"Vzz_1e21_V_per_m2": -9.6, "asymmetry": 0.14, "isotope": "14N", "quadrupole_coupling_size_MHz": 4.74, "highest_NQR_line_MHz": 3.72}, "N2": {"Vzz_1e21_V_per_m2": -7.47, "asymmetry": 0.24, "isotope": "14N", "quadrupole_coupling_size_MHz": 3.69, "highest_NQR_line_MHz": 2.99}, "N3": {"Vzz_1e21_V_per_m2": -7.84, "asymmetry": 0.07, "isotope": "14N", "quadrupole_coupling_size_MHz": 3.88, "highest_NQR_line_MHz": 2.97}, "S": {"Vzz_1e21_V_per_m2": 19.5, "asymmetry": 0.07, "isotope": "33S", "quadrupole_coupling_size_MHz": 32.7, "highest_NQR_line_MHz": 16.4}, "Br": {"Vzz_1e21_V_per_m2": 79.1, "asymmetry": 0.11, "isotope": "79Br", "quadrupole_coupling_size_MHz": 590, "highest_NQR_line_MHz": 296}, "Cl": {"Vzz_1e21_V_per_m2": 34.6, "asymmetry": 0.18, "Vzz_axis": "towards a neighbouring C", "isotope": "35Cl", "quadrupole_coupling_size_MHz": 68.4, "highest_NQR_line_MHz": 34.4}}}, "structure": {"cell": {"a": 3.902, "b": 17.115, "c": 10.733, "beta": 89.94}, "sites": [["C", "4e", 0.0053, 0.1966, 0.2007], ["C", "4e", 0.0923, 0.1263, 0.2537], ["C", "4e", 0.2764, 0.2296, 0.8502], ["C", "4e", 0.281, 0.1279, 0.3657], ["C", "4e", 0.3793, 0.2023, 0.4154], ["H", "4e", 0.1462, 0.699, 0.3837], ["N", "4e", 0.0946, 0.2328, 0.7493], ["N", "4e", 0.385, 0.0679, 0.436], ["N", "4e", 0.443, 0.6969, 0.9786], ["S", "4e", 0.4144, 0.6053, 0.9463], ["Br", "4e", 0.0398, 0.5307, 0.317], ["Cl", "4e", 0.4002, 0.1398, 0.9085]], "relaxed_in": "r²SCAN+rVV10", "starting_structure": "a measured one from the Crystallography Open Database"}, "ground_state": {"method": "r²SCAN+rVV10", "program": "dft", "energy_above_hull_meV_per_atom": 279, "magnetic_order": "none"}, "notes_on_the_results": {"notes": ["By Löwdin's projections, Cl's p orbital along the axis of Vzz holds 1.27 electrons, and the two across it 1.92 each on average. These counts move charge from anions to cations, so they compare only between sites with like neighbours, and to about 0.03 electron. In our tests such counts followed large changes of a gradient, but not always those of about 10%.", "Where the asymmetry is near 1, Vzz's sign and axis say little."]}, "run_times": {"this_property": ["r²SCAN+rVV10 single point with electric field gradients (48 atoms, 60 k-points): 21 s on 16 vCPUs (AMD EPYC).", "r²SCAN+rVV10 single point (48 atoms, 60 k-points): 34 s on 16 vCPUs (AMD EPYC).", "Together these used 15 vCPU-minutes."]}}